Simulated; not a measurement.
{"formula": "BaCeO2Cl", "space_group": "P4mm", "property": "refractive index and optical absorption", "method": {"name": "r²SCAN+U by independent particles, moved to HSE06's gap, without excitons, local fields, phonons or spin–orbit coupling", "program": "dft", "known_error": "We have no test on magnets, and in our tests on 54 other crystals with direct gaps over 1.2 eV, it missed the refractive index measured below the gap by 3% on average."}, "notes": ["Spin–orbit coupling, which is left out, splits a partly filled f shell, and may change the gap and this spectrum markedly.", "The onsets share the error of HSE06's gap. We have no test on such magnets, and in our tests on 44 magnetic insulators of 3d metals HSE06 missed the measured gap by 0.7 eV on average.", "The remaining notes are on the crystal's structure and ground state.", "In our tests on UO₂, CeO₂ and CeF₃, the gap in r²SCAN+U was about 1 to 3 eV too narrow (against the measured gaps in Chen and Kaltsoyannis, J. Phys. Chem. C 126, 11426, 2022; Lukens et al., Chemical Science, 2023; and Itoh et al., Journal of Luminescence, 2009).", "r²SCAN+U can choose the wrong magnetic order, or give one to a crystal that really has none."], "caution": "Some of these results are doubtful; see the notes after them.", "structure": {"cell": {"a": 4.338, "c": 6.689}, "sites": [["Ba", "1a", 0, 0, 0], ["Ce", "1b", 0.5, 0.5, 0.3333], ["O", "2c", 0.5, 0, 0.2168], ["Cl", "1b", 0.5, 0.5, 0.7736]], "relaxed_in": "r²SCAN+U (U = 1 eV on Ce)", "starting_structure": "a calculated one from the Alexandria database"}, "values": {"refractive_index_at_long_wavelengths": 1.77, "electronic_permittivity": 3.14, "refractive_index_at_589_nm": 1.81, "refractive_index_at_589_nm_by_polarisation": {"across c": 1.83, "along c": 1.76}, "birefringence_at_long_wavelengths": 0.056, "birefringence_at_589_nm": 0.067, "abbe_number": null, "onset_of_direct_absorption_at_1_per_μm_eV": 2.99, "onset_above_band_gap_eV": 0.6, "onset_of_direct_absorption_at_10_per_μm_eV": 6.39, "direct_absorption_at_589_nm_per_μm": 0, "efficiency_of_an_ideal_solar_cell_0.5_μm_thick_by_direct_absorption_percent": 3.7}, "ground_state": {"method": "r²SCAN+U", "program": "dft", "energy_above_hull_meV_per_atom": 71, "magnetic_order": "ferromagnetic", "kind_of_order_is_decided_in_this_method": false}, "notes_on_the_results": {"notes": ["Every transition is moved up by 1.51 eV, which makes the least direct gap 2.43 eV, as in HSE06. The band gap in HSE06 is 2.39 eV, and without phonons nothing is absorbed between the two.", "The transition across r²SCAN+U's least direct gap, at Γ, is forbidden or nearly so: its Kane energy 2|p|²/m is under 0.01 eV. No transition at that point up to 3.0 eV higher has a mean Kane energy of 1 eV.", "Direct absorption that is under 1 per μm, but can still matter in a thick piece, begins at the least direct gap of 2.43 eV.", "Some polarisation reaches 1 per μm at 2.97 eV, and at 3.90 eV all of them do, a spread of 0.93 eV. By axis, it is first reached at 2.97 eV across c and 3.90 eV along c. In between, the strongest absorption falls back to 0.32 per μm, at 3.82 eV.", "Up to 9 eV, the mean ε₂, smoothed by 0.1 eV, has a peak of 0.35 at 3.1 eV.", "The mean index rises by 0.0320 from 656 to 486 nm, for an Abbe number of 25.2, which doesn't count, since the crystal absorbs at or near those wavelengths.", "Sunlight (AM1.5G) offers 7.6 mA/cm² above the band gap of 2.39 eV, of which a film 500 nm thick on a mirror, with no reflection at its front, absorbs 2.0. With only the radiative loss of a perfect absorber with that gap, a film's efficiency would be 3.7%. That is as uncertain as the absorption near the edge.", "The shift exceeds the gap that it corrects, so the strength of the absorption near the edge is uncertain. Where that absorption is strong, the index is uncertain too, even at long wavelengths. In a magnet one shift for all transitions is crude, and those within an ion's own shell, which colour many such crystals, are missing. r²SCAN+U misplaces the f levels of Ce, so the transitions from or to them are unreliable.", "The remaining notes are on the crystal's structure and ground state.", "The magnetic order is undecided, since the lowest states are too close to rank with confidence.", "The gap depends on the order: in r²SCAN+U and on the same k-points, another state, with opposed spins and no net moment, has a gap that is 0.07 eV wider."]}, "run_times": {"this_property": ["HSE06 single point with band energies (5 atoms, 75 k-points, bands at 5 k-points, spin-polarised): 65 s on 16 vCPUs (Intel Xeon).", "r²SCAN+U single point with independent-particle optics, 2 runs (5 atoms, 288 k-points, spin-polarised): 36 s (1 k-point for the optics, 26 empty bands) and 4.5 min (41 empty bands, k·p interpolation between the k-points) on 4 vCPUs (Intel Xeon).", "Together these used 38 vCPU-minutes."]}}